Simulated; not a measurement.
{"material": "amorphous Ge₄₆Te₄₁Se₁₃", "nominal_atomic_percent": {"Ge": 46.0, "Se": 13.0, "Te": 41.0}, "how_its_cells_were_made": "A learned potential (a NEP) cooled 6 melts of about 100 atoms (starting temperature 1200 K) at 0.7 to 6.3 K/ps, under 0.3 GPa, and another, PET-MAD, annealed them. VASP, in r²SCAN+rVV10 without spin, then relaxed each glass's atoms and volume at 0 K. The melts were cooled under a load, which was chosen to bring six trial glasses near their measured densities. So fast a quench leaves more disorder than a real glass has, and the composition may really crystallise or unmix.", "remarks": ["Some of these results are doubtful; see the notes after them."], "cell": "Number 3 of 5. One cell's values scatter about the glass's.", "atoms_in_the_cell": {"Ge": 46, "Se": 13, "Te": 41}, "structure": {"method": "A learned potential's quench, last relaxed in r²SCAN+rVV10 by our DFT code.", "cubic_cell_side_angstrom": 14.293, "positions_angstrom": {"Ge": [[10.56, 10.69, 13.47], [3.59, 4.43, 14.03], [13.97, 3.61, 12.99], [3.61, 0.94, 7.41], [0.05, 3.58, 5.7], [3.0, 6.77, 6.55], [13.64, 4.72, 3.41], [2.07, 8.53, 9.62], [2.82, 6.38, 1.26], [4.56, 10.19, 2.83], [10.22, 4.03, 11.21], [3.3, 3.35, 6.3], [1.69, 0.58, 14.08], [10.0, 4.5, 3.48], [2.76, 2.21, 3.45], [10.42, 13.9, 8.61], [7.82, 4.51, 13.79], [8.61, 11.5, 2.27], [5.76, 13.89, 1.66], [12.94, 2.01, 2.43], [2.45, 12.54, 10.26], [0.93, 9.07, 4.71], [9.04, 7.31, 11.06], [6.2, 8.49, 13.78], [9.25, 11.67, 9.57], [1.94, 8.4, 0.07], [3.41, 4.72, 9.97], [2.66, 11.65, 6.77], [9.39, 1.13, 1.77], [12.49, 5.49, 7.42], [11.71, 9.24, 4.44], [13.41, 2.32, 9.02], [7.15, 14.19, 9.07], [13.21, 13.96, 11.24], [6.68, 5.71, 5.23], [11.52, 8.15, 1.97], [6.79, 2.47, 5.33], [13.38, 11.83, 7.54], [14.11, 9.94, 10.63], [4.98, 0.98, 9.52], [9.21, 8.53, 4.65], [10.22, 6.46, 8.17], [10.13, 12.22, 5.82], [12.09, 0.04, 13.51], [7.61, 3.14, 1.64], [3.43, 11.67, 13.81]], "Se": [[8.66, 4.17, 5.62], [10.89, 1.38, 3.66], [11.04, 7.93, 9.95], [1.88, 3.96, 8.3], [12.02, 13.83, 6.73], [5.62, 3.99, 7.03], [11.42, 1.2, 10.21], [12.12, 3.07, 6.91], [0.62, 1.57, 11.93], [8.75, 1.24, 7.9], [8.09, 13.31, 11.05], [8.62, 5.28, 9.65], [0.96, 11.72, 11.95]], "Te": [[5.5, 3.26, 10.69], [3.37, 13.88, 2.68], [6.03, 11.59, 0.37], [5.92, 1.67, 0.03], [4.36, 7.04, 9.04], [13.77, 13.87, 1.21], [11.6, 2.56, 14.17], [1.81, 5.86, 3.66], [9.8, 13.15, 14.16], [1.5, 2.99, 1.06], [5.0, 7.64, 2.05], [11.81, 6.19, 4.84], [0.44, 1.22, 4.63], [3.74, 9.16, 12.59], [1.9, 5.4, 12.05], [8.42, 6.73, 2.86], [7.3, 10.26, 4.34], [12.82, 10.2, 0.56], [12.8, 5.91, 1.1], [12.79, 4.6, 10.49], [0.35, 11.74, 5.11], [5.61, 3.94, 3.17], [8.4, 2.32, 12.34], [6.88, 12.04, 7.61], [13.93, 8.32, 12.86], [7.72, 13.99, 3.4], [5.98, 5.99, 12.65], [8.24, 7.81, 6.99], [3.81, 10.56, 9.21], [9.19, 8.81, 0.63], [1.39, 14.0, 8.29], [11.18, 11.75, 3.29], [11.27, 10.13, 7.16], [4.87, 13.29, 5.94], [4.13, 13.93, 11.62], [3.63, 9.3, 5.4], [1.97, 10.49, 1.68], [11.59, 11.39, 11.09], [10.04, 5.94, 13.14], [0.64, 7.97, 7.32], [7.53, 9.33, 11.16]]}}, "density": {"method": "The volume that VASP's r²SCAN+rVV10 gave after the learned potential's quench.", "known_error": "It was about 4% under the measured density in 32 chalcogenide glasses and films.", "g_per_cm3": 5.46}, "thermal_conductivity": {"method": "Calculated by the harmonic theory of Allen and Feldman, in r²SCAN+rVV10 without spin, by our plane-wave PAW DFT code. That relaxed the cell's atoms again at its volume, to 0.003 eV/Å, and found its force constants by perturbation theory, at 300 eV and Γ. They were interpolated to 4×4×4 wavevectors. The long-ranged forces of the Born charges are left out in this cell, where the filled and empty levels at that k-point, which may be a defect's, lie within 0.5 eV, and the levels there are smeared by 0.05 eV. A mode's diffusivity sums its couplings to the others by the heat flux, and we gave that sum's delta function a Gaussian's standard deviation of 0.34 meV, which is four spacings of the lower half of the modes. The modes have Bose–Einstein statistics, and the structure is frozen at every temperature. Anharmonicity, the long free paths of sound waves, any electrons' heat and a film's interfaces are left out.", "known_error": "It usually reads low, and it failed its check on changes. For about 35 chalcogenide glasses and films at room temperature, it gave a median of about 0.75 of the measured value, and 0.6 to 1.15 for eight in ten. Most bulk selenides read about 0.7, as did Ge₂Sb₂Te₅, the best-measured film, while one laboratory's films and two Te-rich glasses mostly read high. It followed the changes among bulk Ge–Ga–Se glasses, but among like tellurides it did worse than assuming none. Other temperatures are unchecked, and many such glasses soften or crystallise below 600 K.", "at_300_k_w_per_m_k": 0.174, "along_x_y_and_z_at_300_k_w_per_m_k": [0.175, 0.172, 0.175], "by_temperature_w_per_m_k": {"100 K": 0.161, "150 K": 0.168, "200 K": 0.172, "250 K": 0.173, "300 K": 0.174, "400 K": 0.175, "500 K": 0.175, "600 K": 0.175}}, "notes_on_the_results": {"remarks": ["3 of the 6 melts showed Bragg peaks at first, and ended amorphous only when cooled again, faster.", "1 of the 6 melts ended with crystallites or stacked layers, and is left out."]}, "run_times": ["r²SCAN+rVV10 relaxation, perturbation theory and Allen–Feldman sums in our DFT code (100 atoms): 912 s on 16 vCPUs (AMD EPYC)."]}